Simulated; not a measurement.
{"formula": "LiCuIn2S4", "space_group": "I-4", "property": "refractive index and optical absorption", "method": {"name": "r²SCAN by independent particles, moved to HSE06's gap, without excitons, local fields, phonons or spin–orbit coupling", "program": "dft", "known_error": "In our tests on 54 crystals with direct gaps over 1.2 eV, it missed the refractive index measured below the gap by 3% on average, while Abbe numbers were about a quarter too high, and absorption near the edge was often only half the measured."}, "notes": ["The onsets share the error of HSE06's gap. In our tests on 80 compounds of Cu or Ag, HSE06 missed the measured gap by 0.35 eV on average, and was usually too narrow.", "The remaining notes are on the crystal's structure and ground state.", "r²SCAN puts Cu's and Ag's filled d levels too high, so such a compound's gap is typically 0.6 to 1.1 eV too narrow, and can close."], "caution": "Some of these results are doubtful; see the notes after them.", "structure": {"cell": {"a": 5.59, "c": 11.224}, "sites": [["Li", "2a", 0, 0, 0], ["Cu", "2c", 0, 0.5, 0.25], ["In", "2b", 0, 0, 0.5], ["In", "2d", 0, 0.5, 0.75], ["S", "8g", 0.2323, 0.258, 0.1286]], "relaxed_in": "r²SCAN", "starting_structure": "a calculated one, made by putting other elements into a structure from the Materials Project or the Crystallography Open Database and relaxing it with the learned potential PET-OMat"}, "values": {"refractive_index_at_long_wavelengths": 2.4, "electronic_permittivity": 5.76, "refractive_index_at_589_nm": 2.71, "refractive_index_at_589_nm_by_polarisation": {"across c": 2.74, "along c": 2.67}, "birefringence_at_long_wavelengths": 0.038, "birefringence_at_589_nm": 0.068, "abbe_number": null, "onset_of_direct_absorption_at_1_per_μm_eV": 2.02, "onset_above_band_gap_eV": 0.02, "onset_of_direct_absorption_at_10_per_μm_eV": 3.09, "direct_absorption_at_589_nm_per_μm": 2.8, "efficiency_of_an_ideal_solar_cell_0.5_μm_thick_by_direct_absorption_percent": 21.9}, "ground_state": {"method": "r²SCAN", "program": "dft", "energy_above_hull_meV_per_atom": 4, "magnetic_order": "none"}, "notes_on_the_results": {"notes": ["Every transition is moved up by 0.85 eV, which makes the least direct gap 2.00 eV, as in HSE06. That is also its band gap.", "The transition across r²SCAN's least direct gap, at Γ, is allowed: its Kane energy 2|p|²/m is 3.75 eV, as a mean over polarisations (3.9 across c and 3.4 along c). That is summed over the 3 transitions within about 0.03 eV of the lowest.", "The polarisations' onsets lie close together: their spread, from where one reaches 1 per μm to where all do, is 0.02 eV.", "Up to 9 eV, the mean ε₂, smoothed by 0.1 eV, has peaks of 4.5 at 3.4 eV and 8.1 at 7.2 eV.", "Light of 589 nm lies above the direct gap, so the index there is the real part of a complex one, which we haven't tested and which can change fast with the wavelength. The mean index rises by 0.0689 from 656 to 486 nm, for an Abbe number of 24.9, which doesn't count, since the crystal absorbs at or near those wavelengths.", "Sunlight (AM1.5G) offers 14.6 mA/cm² above the band gap of 2.00 eV, of which a film 500 nm thick on a mirror, with no reflection at its front, absorbs 14.0. With only the radiative loss of a perfect absorber with that gap, a film's efficiency would be 21.9%."]}, "run_times": {"this_property": ["HSE06 single point with band energies (8 atoms, 5×5×5 k-mesh, bands at 4 k-points): 26 s on 16 vCPUs (Intel Xeon 6975P-C).", "r²SCAN single point with independent-particle optics (8 atoms, 5×5×5 k-mesh, 70 bands, k·p interpolation between the k-points): 50 s on 4 vCPUs (Intel Xeon).", "r²SCAN single point with independent-particle optics (8 atoms, 5×5×5 k-mesh, 1 k-point for the optics, 13 empty bands): 21 s on 4 vCPUs (Intel Xeon).", "Together these used 12 vCPU-minutes."]}}